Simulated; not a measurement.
{"formula": "Cu12Mo3O16(SO4)5", "space_group": "Pm", "property": "relaxed structure and formation energy", "method": {"name": "r²SCAN", "program": "dft", "known_error": "On oxides and halides in our tests, it missed measured formation enthalpies by 0.07 eV per atom and volumes by 1% on average. Its competing phases and elements may have used any of our builds. Put on one zero, their energies agreed within 0.13 meV per atom in nine of ten, but about one magnetic run in fifty ended in another state."}, "notes": ["The hull is built from a list of measured and predicted phases of these elements, in the same method. Most of those were relaxed by a learned potential and then loosely by DFT, which in a few left the potential's cell as it was.", "In our tests the cohesive energies of 22 transition metals missed by 0.4 eV per atom on average, and a compound carries its elements' errors in proportion.", "A label such as Cu1 counts that element's sites, in the structure's order.", "Our list of phases has no other structure of this formula, so none was compared.", "The relaxed crystal is itself among the listed phases, one from the Materials Project.", "r²SCAN can choose the wrong magnetic order, or give one to a crystal that really has none."], "caution": "Some of these results are doubtful; see the notes after them.", "values": {"formation_energy_eV_per_atom": -1.284, "energy_above_hull_meV_per_atom": 10, "cohesive_energy_eV_per_atom": 4.51, "band_gap_eV": 0.5, "gap_is_direct": false, "least_direct_gap_eV": 0.72, "density_g_per_cm3": 4.43, "volume_Å3_per_atom": 11.96, "magnetic_order": "ferrimagnetic", "kind_of_order_is_decided_in_this_method": true, "net_moment_μB_per_formula_unit": 2.0, "dimensions_of_bonding": 3, "is_polar": true, "nearest_neighbours_Å": {"S–O": 1.47, "Mo–O": 1.74, "Cu–O": 1.87}, "neighbours": {"Cu1": "5 O (2 at 1.87, 2 at 2.19 and 1 at 2.40 Å, the nearest two 178° apart) [distorted CuO₅ square pyramid]", "Cu2, Cu4 and Cu8": "6 O at 1.88 to 2.27 Å [CuO₆ octahedron, uneven bonds, angles 75 to 105°]", "Cu3, Cu5 and Cu7": "5 O (4 at 1.91 to 1.96 and 1 at 2.55 to 2.64 Å) [more O from 3.00 Å]", "Cu6 and Cu9": "6 O (4 at 1.89 to 2.04 and 2 at 2.30 to 2.41 Å) [CuO₆ octahedron, uneven bonds, angles 74 to 105°]", "Cu10": "6 O (4 at 1.90 to 2.01 and 2 at 2.48 to 2.49 Å)", "Mo1, Mo2 and Mo3": "4 O at 1.74 to 1.79 Å [MoO₄ tetrahedron]", "S1, S2, S3, S4 and S5": "4 O at 1.47 to 1.50 Å", "O1, O4, O6, O9, O17 and O19": "1 Mo at 1.74 to 1.76 Å and 1 Cu at 1.88 to 2.00 Å (Mo–O–Cu 137 to 177°)", "O2, O7, O11, O12, O14 and O16": "1 S at 1.47 to 1.48 Å and 1 Cu at 1.87 to 2.06 Å (S–O–Cu 140 to 172°)", "O3, O8, O15, O20 and O28": "1 S at 1.47 to 1.50 Å and 2 Cu (1 at 2.02 to 2.19 and 1 at 2.40 to 2.64 Å)", "O5, O10, O13 and O18": "4 Cu at 1.87 to 2.01 Å", "O21 and O26": "1 S at 1.48 to 1.49 Å and 2 Cu at 2.04 to 2.27 Å", "O22 and O25": "1 S at 1.48 Å and 2 Cu (1 at 2.01 and 1 at 2.27 to 2.30 Å)", "O23, O24 and O27": "1 Mo at 1.79 Å and 2 Cu (1 at 1.92 and 1 at 2.37 to 2.49 Å)"}, "shortest_distances_of_other_pairs_Å": {"Cu–Cu": 3.0, "Cu–Mo": 3.42, "Mo–Mo": 3.97}, "lowest_mixture_of_other_formulas": [{"formula": "Cu3MoO5(SO4)", "space_group": "Pnma", "share_of_atoms": 0.75, "formation_energy_eV_per_atom": -1.34, "structure_is_from": "the Materials Project"}, {"formula": "CuSO4", "space_group": "Pnma", "share_of_atoms": 0.214, "formation_energy_eV_per_atom": -1.219, "structure_is_from": "the Materials Project"}, {"formula": "CuO", "space_group": "C2/c", "share_of_atoms": 0.036, "formation_energy_eV_per_atom": -0.771, "structure_is_from": "the Materials Project"}], "energy_above_that_mixture_meV_per_atom": 10}, "structure": {"cell": {"a": 7.386, "b": 6.787, "c": 13.359, "beta": 90.13}, "sites": [["Cu", "1a", 0, 0, 0], ["Cu", "1a", 0.1456, 0, 0.2157], ["Cu", "1a", 0.4702, 0, 0.8344], ["Cu", "1a", 0.6462, 0, 0.619], ["Cu", "1b", 0.161, 0.5, 0.5058], ["Cu", "1b", 0.4716, 0.5, 0.1168], ["Cu", "1b", 0.6658, 0.5, 0.3332], ["Cu", "1b", 0.9897, 0.5, 0.7285], ["Cu", "2c", 0.3179, 0.2507, 0.6699], ["Cu", "2c", 0.8168, 0.2537, 0.1612], ["Mo", "1a", 0.0612, 0, 0.4729], ["Mo", "1a", 0.5612, 0, 0.3629], ["Mo", "1b", 0.5675, 0.5, 0.8664], ["S", "1a", 0.4915, 0, 0.0744], ["S", "1a", 0.9918, 0, 0.7627], ["S", "1b", 0.0808, 0.5, 0.9727], ["S", "1b", 0.1413, 0.5, 0.2595], ["S", "1b", 0.6482, 0.5, 0.5766], ["O", "1a", 0.0113, 0, 0.3454], ["O", "1a", 0.0686, 0, 0.865], ["O", "1a", 0.2913, 0, 0.0793], ["O", "1a", 0.3544, 0, 0.297], ["O", "1a", 0.4232, 0, 0.6935], ["O", "1a", 0.5095, 0, 0.4899], ["O", "1a", 0.559, 0, 0.9709], ["O", "1a", 0.7927, 0, 0.7607], ["O", "1a", 0.8548, 0, 0.538], ["O", "1a", 0.9251, 0, 0.1336], ["O", "1b", 0.0857, 0.5, 0.365], ["O", "1b", 0.1213, 0.5, 0.8649], ["O", "1b", 0.2095, 0.5, 0.6485], ["O", "1b", 0.2555, 0.5, 0.0269], ["O", "1b", 0.3412, 0.5, 0.2493], ["O", "1b", 0.5844, 0.5, 0.472], ["O", "1b", 0.6121, 0.5, 0.995], ["O", "1b", 0.7072, 0.5, 0.1917], ["O", "1b", 0.7745, 0.5, 0.8027], ["O", "1b", 0.8471, 0.5, 0.5845], ["O", "2c", 0.0601, 0.1773, 0.7098], ["O", "2c", 0.0677, 0.3227, 0.209], ["O", "2c", 0.1842, 0.2178, 0.5058], ["O", "2c", 0.4468, 0.2821, 0.832], ["O", "2c", 0.5611, 0.1766, 0.1272], ["O", "2c", 0.5748, 0.3234, 0.6284], ["O", "2c", 0.6855, 0.2173, 0.332], ["O", "2c", 0.9731, 0.3214, 0.0009]], "relaxed_in": "r²SCAN", "before_relaxation": {"source": "a calculated one from the Materials Project", "space_group": "Pm", "cell": {"a": 7.486, "b": 6.827, "c": 13.694, "beta": 90.02}, "sites": [["Cu", "1a", 0, 0, 0], ["Cu", "1a", 0.1466, 0, 0.2132], ["Cu", "1a", 0.4761, 0, 0.821], ["Cu", "1a", 0.6485, 0, 0.6078], ["Cu", "1b", 0.1653, 0.5, 0.5029], ["Cu", "1b", 0.4787, 0.5, 0.1052], ["Cu", "1b", 0.6679, 0.5, 0.3199], ["Cu", "1b", 0.9984, 0.5, 0.7226], ["Cu", "2c", 0.3218, 0.2503, 0.6613], ["Cu", "2c", 0.823, 0.2539, 0.1546], ["Mo", "1a", 0.0706, 0, 0.4745], ["Mo", "1a", 0.5701, 0, 0.3474], ["Mo", "1b", 0.5695, 0.5, 0.8493], ["S", "1a", 0.4922, 0, 0.0612], ["S", "1a", 0.988, 0, 0.7615], ["S", "1b", 0.0807, 0.5, 0.9776], ["S", "1b", 0.1514, 0.5, 0.2589], ["S", "1b", 0.6536, 0.5, 0.56], ["O", "1a", 0.0227, 0, 0.3487], ["O", "1a", 0.0497, 0, 0.8639], ["O", "1a", 0.2953, 0, 0.071], ["O", "1a", 0.3611, 0, 0.2854], ["O", "1a", 0.4254, 0, 0.6798], ["O", "1a", 0.5218, 0, 0.4734], ["O", "1a", 0.5512, 0, 0.9581], ["O", "1a", 0.7912, 0, 0.7521], ["O", "1a", 0.8621, 0, 0.5362], ["O", "1a", 0.9285, 0, 0.1338], ["O", "1b", 0.0998, 0.5, 0.363], ["O", "1b", 0.1191, 0.5, 0.8724], ["O", "1b", 0.2159, 0.5, 0.6463], ["O", "1b", 0.2519, 0.5, 0.0319], ["O", "1b", 0.3487, 0.5, 0.2457], ["O", "1b", 0.5894, 0.5, 0.4572], ["O", "1b", 0.6072, 0.5, 0.9766], ["O", "1b", 0.7103, 0.5, 0.1779], ["O", "1b", 0.7792, 0.5, 0.7887], ["O", "1b", 0.8496, 0.5, 0.5677], ["O", "2c", 0.0626, 0.1779, 0.7112], ["O", "2c", 0.0744, 0.322, 0.2105], ["O", "2c", 0.1947, 0.2197, 0.5096], ["O", "2c", 0.4474, 0.2806, 0.8122], ["O", "2c", 0.5669, 0.177, 0.1117], ["O", "2c", 0.5791, 0.3233, 0.6113], ["O", "2c", 0.6948, 0.2195, 0.3139], ["O", "2c", 0.9712, 0.3224, 0.0063]]}}, "notes_on_the_results": {"notes": ["DFT reaches this structure both by itself and after a learned potential has taken the relaxation's first steps. No distortion of lower symmetry was looked for, except any that an order of spins or orbitals brings, so the crystal may be unstable against one.", "Through its 5 to 6 O, each Cu shares edges with 3 to 4 Cu, and corners with 0 to 2 Cu (Cu–O–Cu 123 to 128°), 0 to 2 Mo and 2 to 4 S. Through its 4 O, each Mo shares corners with 6 Cu. Through their 4 O, S1, S2, S4 and S5 each share corners with 7 Cu. Through its 4 O, S3 shares corners with 6 Cu.", "The formation energy is relative to fcc Cu, bcc Mo, orthorhombic S₈ and O₂ molecules.", "In its magnetic order, a distortion shifts atoms by up to 0.07 Å, which is averaged out in the structure that is given. Before that averaging, Cu1 has 5 O (2 at 1.87 to 1.88 and 3 at 2.10 to 2.40 Å); half of Cu10 has 6 O (4 at 1.90 to 2.02 and 2 at 2.47 to 2.52 Å) and half has 6 O (4 at 1.90 to 2.02 and 2 at 2.47 to 2.48 Å); half of Cu9 has 6 O (4 at 1.89 to 2.05 and 2 at 2.38 to 2.40 Å) and half has 6 O (4 at 1.89 to 2.04 and 2 at 2.37 to 2.43 Å).", "The band gap runs from the top of the valence bands at the zone-boundary point k = (0, 0.5, 0) in the majority spin to the bottom of the conduction bands at the zone-boundary point k = (0.5, 0, 0) in the other. The least direct gap within one spin lies at the zone-boundary point k = (0, 0, 0.5). Here k is in the reciprocal axes of the conventional cell.", "Without a U, the gap in r²SCAN of a compound with moments on an open d shell can be several times too narrow."]}, "run_times": {"relaxation_and_ground_state": ["The learned potential PET-MAD, first guess at the structure, which DFT may not use (56 atoms): 29 s on 4 vCPUs (Intel Xeon).", "r²SCAN single point, 55 runs: from 15 s (56 atoms, 18 k-points, spin-polarised, light settings) to 2.7 min (56 atoms, 64 k-points, spin-polarised) on 16 vCPUs, summing to 43 min.", "r²SCAN relaxation, 3 runs (56 atoms, spin-polarised, 7 steps): from 92 s (18 k-points) to 2.6 min (36 k-points) on 16 vCPUs, summing to 6.5 min.", "r²SCAN single point with band energies, 2 runs (56 atoms, 60 k-points, spin-polarised): 2.6 min (bands at 46 k-points) and 4.7 min (bands at 109 k-points) on 16 vCPUs (AMD EPYC).", "Together these used 15 vCPU-hours."]}}